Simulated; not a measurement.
{"formula": "Ca3Cr2Si3O12", "space_group": "Ia-3d", "property": "the elastic constants, and the bulk, shear and Young's moduli", "method": {"name": "small strains, starting from the crystal as relaxed in BLYP", "program": "our DFT code", "run_in": "BLYP", "as_run": ["Our DFT code strained the relaxed crystal, in BLYP."], "in_general": "The cell is strained slightly along each independent direction, its atoms are relaxed, and the elastic constants are read from the stresses, in the ground state's own method and magnetic order. The moduli are Hill's means for a dense polycrystal at 0 K. They say how a perfect crystal gives at first, and nothing of when it yields or breaks. Our DFT code, VASP or ABINIT gives the forces and stresses, and our own scripts fit the constants to them. Outside our DFT code they also relax the atoms, and they correct VASP's stress for its cutoff."}, "notes": ["Our DFT code strained the relaxed crystal, in BLYP."], "values": {"bulk_modulus_in_GPa": 137, "shear_modulus_in_GPa": 84, "Young's_modulus_in_GPa": 209}, "structure": {"cell": {"a": 12.213}, "sites": [["Ca", "24c", 0.125, 0, 0.25], ["Cr", "16a", 0, 0, 0], ["Si", "24d", 0.375, 0, 0.25], ["O", "96h", 0.0391, 0.0466, 0.6549]], "relaxed_in": "BLYP", "starting_structure": "a measured one from the Crystallography Open Database"}, "notes_on_the_results": {"notes": ["Elastic constants in GPa (atoms relaxed under strains of about 1%): C₁₁ = 265, C₁₂ = 72.9, C₄₄ = 76.5.", "A polycrystal, by Hill's mean: bulk modulus 137 GPa, shear modulus 83.8 GPa, Young's modulus 209 GPa, Poisson's ratio 0.25."]}, "run_times": {"this_calculation": ["Our DFT code, BLYP relaxation in a fixed cell for the elastic constants, 3 runs (80 atoms, 3×3×3 k-mesh, spin-polarised): from 25 s (2 steps) to 1.7 min (5 steps) on 16 vCPUs (AMD EPYC), summing to 3.5 min."]}}